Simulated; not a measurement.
{"formula": "PaTcIn", "space_group": "C2/m", "property": "optical response and colour of a metal", "method": {"name": "r²SCAN", "program": "dft", "known_error": "In our tests on 21 metals, its reflectance near 633 nm missed the measured one by 4 percentage points in the median, but by 19 to 28 in copper, TiN and AuAl₂, and in an earlier test by 38 in VN."}, "notes": ["The spectrum is that of independent particles, without local fields or spin–orbit coupling. The free electrons' damping isn't calculated, but taken as 0.1 eV. The transitions between bands are smeared by 0.1 eV, and their lifetimes, which would smooth peaks and dips, are left out.", "A reflectance is a flat surface's at normal incidence, and the colour is that of its mirror reflection in daylight. They and ε are means over polarisations. The film is free-standing and has that mean ε, and the sunlight is AM1.5G. The sphere is far smaller than the wavelength, and a value for a range is a mean over photon energy.", "Correlation, which makes the electrons of a narrow f band heavier, is left out, so the real plasma energies are probably lower. r²SCAN misplaces the f levels of Pa, so the transitions from or to them are unreliable.", "The lowest plasmon is taken as the first energy at which ε₁ rises through zero with an ε₂ under 2, or under 5 if that zero is sharp. The strongest peak of energy loss can lie far higher. Over 8 eV ε₁ often grazes zero, so the plasmon can be many eV wide, and another zero could have counted. Its energy hasn't been tested against measurement.", "The remaining notes are on the crystal's structure and ground state.", "Few compounds of Pa have been made, so a missing competing phase is likelier than usual.", "DFT can miss strong correlation in the 5f bands of protactinium, so the real states at the Fermi level may be quite different."], "structure": {"cell": {"a": 11.401, "b": 4.919, "c": 4.897, "beta": 105.19}, "sites": [["Pa", "4i", 0.1341, 0, 0.3231], ["Tc", "4i", 0.1905, 0, 0.8179], ["In", "4i", 0.4236, 0, 0.202]], "relaxed_in": "r²SCAN", "starting_structure": "a calculated one from the Alexandria database"}, "values": {"unscreened_plasma_energy_of_free_electrons_eV": 2.5, "least_unscreened_plasma_energy_over_polarisations_eV": 2.19, "polarisation_of_plasmon_and_onset": "in the direction in which the crystal conducts best", "lowest_plasmon_eV": 16.58, "interband_onset_eV": null, "reflectance_percent": {"450 nm": 50, "550 nm": 51, "633 nm": 53, "650 nm": 53}, "permittivity_at_633_nm": {"ε1": 5.4, "ε2": 25}, "interband_ε2": {"0.5 eV": 53, "0.75 eV": 40, "1 eV": 34, "1.25 eV": 27, "1.5 eV": 30, "2 eV": 24, "3 eV": 19, "5 eV": 11}, "colour_CIELAB": {"L*": 77, "a*": 1, "b*": 2, "C*": 2}, "sunlight_absorbed_by_an_opaque_piece_percent": 46, "daylight_through_a_10_nm_film_percent": 20, "width_of_hyperbolic_range_eV": 0.0, "absorption_of_a_small_sphere_in_water_um2_per_um3": {"400 to 700 nm": 12, "700 to 1350 nm": 4.2}, "mean_interband_ε2_from_800_to_2500_nm": 35}, "ground_state": {"method": "r²SCAN", "program": "dft", "energy_above_hull_meV_per_atom": 0, "magnetic_order": "none"}, "notes_on_the_results": {"notes": ["The free electrons' plasma energy is 2.50 eV (2.9 nearly perpendicular to the ab plane, 2.4 at 3° from a and 2.2 along b). The plasmon is given for light polarised in the direction in which the crystal conducts best. That polarisation's ε₁ first rises through zero at 0.41 eV, but with an ε₂ of 94 that is too damped to count as a plasmon. The lowest zero that is sharp, or has little loss, is the plasmon at 16.58 eV.", "For light polarised in the direction in which the crystal conducts best, the ε₂ of the transitions between bands is already over 1 at 0.3 eV, the lowest energy that is looked at, so no onset is given. A clear window, in which it stays under 1 just above the plasmon, is looked for only where the plasmon lies under 5 eV.", "At 633 nm, by axis, ε is 2.3 + 32i at 17° from c, 5.3 + 23i along b and 8.6 + 19i at 32° from a. Depending on the polarisation, the reflectance runs from 47 to 60%, a contrast of 13 points.", "The absorption of a small sphere of it in water has no strong, clear peak between 0.5 and 5 eV, but rises to 49 μm² per μm³ by 5 eV. The sphere's plasmon needs ε₁ near −3.5 and a small ε₂.", "From 0.3 eV, the lowest energy that is looked at, to 0.77 eV, ε₁ is negative for one polarisation and positive for another, and that is the widest of several such stretches. But to count as hyperbolic it has to be larger in size than ε₂ in both, and no such range is 0.05 eV wide. Within that stretch it comes nearest at 0.60 eV, where ε is −5.6 + 38i along b and 36 + 57i at 17° from c."]}, "run_times": {"this_property": ["r²SCAN single point with independent-particle optics (6 atoms, 480 k-points, 240-point k-mesh for the optics, 114 bands, k·p interpolation between the k-points): 2.8 min on 4 vCPUs (Intel Xeon)."]}}